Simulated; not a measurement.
{"material": "amorphous SiO₂/largely crystalline HfO₂ with an oxide layer of 75% Zr and 25% P", "family": "dipole layers between amorphous silica and largely crystalline hafnia", "design": {"dopant": "P", "codopant": "Zr", "share": 75}, "added_cations_1e14_per_cm2": {"P": 1.81, "Zr": 5.44}, "method": "Learned potentials made this structure. NEP89 quenched the two films, and PET-MAD relaxed them, and then, with every mass set to 25 u, melted the middle of the stack at 5000 K, held it at 3200 K for 4.5 ps, cooled it to 1400 K in 9 ps and then to 100 K, and relaxed it. r²SCAN at 500 eV (PAW, Γ point, dipole correction) then relaxed it for up to 12 steps, towards 0.12 eV/Å. Atoms tagged 0 stayed where the potentials put them, and those tagged 2 moved as one body. The undoped stacks' and crystalline oxides' values were calculated beforehand in the DFT code, with the same PAW files. A threshold shift is the vacuum step of a blank, which is the same stack with a layer of HfO₂, less this stack's. In trials with P alone, no chain of bonds joined the silica to the hafnia in 3 of 16 cells. The shift of such a cell is that of two separate faces with the oxide between them, and not of a bonded gate stack.", "check_against_measurements": "This method missed its check: for six elements, differences between mean shifts were 0.32 V off, where 0.25 was allowed and predicting no change gives 0.44. That supports a large change's direction, and not its size. The other quantities are unchecked. No measured shift was compared for P. No measured shift was compared for Zr.", "limits": "There is no silicon channel, gate metal or fixed charge, and the layer was put at the interface by hand. The potentials have no explicit long-range electrostatics. PET-MAD's energies favour large dipoles more than r²SCAN's do, so it probably exaggerates differences between layers. The slab's free faces can set its gap. The melt's height is fixed by an assumed volume for each oxide, which the added thickness mostly repeats.", "note": "This is one small glass. Its step scatters from glass to glass by 0.6 to 1.2 V, depending on the layer, so only the mean of many is a prediction. A state's shares are as the DFT code divides it among the atoms, and another division would give other shares.", "zero_of_the_shifts": "The blank only adds HfO₂ to HfO₂, which should shift nothing, yet its vacuum step lies 0.26 ± 0.05 V from that of the stack with no layer, for an unknown cause. So the zero of these shifts is unsure by about that much, and those from the blank were mostly more negative than the measured ones. This layer's mean shift is negative from the blank and positive from the stack with no layer, so the calculation doesn't show which way it moves a threshold.", "threshold_shift_of_all_cells_V": {"mean": -0.114, "standard_error": 0.075, "cells": 125, "mean_from_the_stack_with_no_layer": 0.138}, "r2SCAN": {"vacuum_step_hafnia_less_silica_eV": -2.221, "slab_gap_eV": 4.48, "highest_filled_state_shares": {"O": 0.96, "Si": 0.04, "Hf": 0.0, "Zr": 0.0, "P": 0.0}, "lowest_empty_state_shares": {"O": 0.41, "Si": 0.0, "Hf": 0.57, "Zr": 0.02, "P": 0.0}, "threshold_shift_V": 0.577, "largest_force_left_eV_per_angstrom": 0.104, "dopants": {"P": {"effective_coordination_number": 3.96, "oxygen_bond_angstrom": 1.536, "share_of_its_oxygens_on_Si": 0.12, "share_of_its_oxygens_on_Hf": 0.25}, "Zr": {"effective_coordination_number": 5.03, "oxygen_bond_angstrom": 2.05, "share_of_its_oxygens_on_Si": 0.28, "share_of_its_oxygens_on_Hf": 0.48}}, "Si_O_Si_bridges": 44, "oxygens_on_one_Si": 8, "O_O_bonds": 0}, "structure_from_the_learned_potentials": {"cell_angstrom": [10.5, 10.5, 29.0], "elements": "O Si Si O O Si Si O O Si O O Si O O O O O Si O O O O O O O O O Si O O Si O O O Si Si O O O Si O O O Si O O Si O O Si Si Si O Si O O O O Si O O Si Si Si O Si Si O O O O O O Hf O Hf Hf O O O O Hf Hf O Hf O O O O O O Hf Hf O O Hf Hf O O Hf O O Hf Hf O O O O Hf Hf O O Hf O O Hf O O O O O Hf O O Hf O Hf O Hf O O O O Hf O O O Hf O O O O Hf O Zr O O O O Zr O Zr O O O O Zr O O P O O Zr O O Zr P O", "tags": "0111010000010110100011110101010100000000111101111010001110010101110110011122112221212211122212112211221222211112112111221212121112222212112211211111111111111111111111111", "positions_angstrom": [[0.079, 10.281, 7.518], [9.013, 2.113, 10.82], [5.746, 6.133, 9.959], [0.892, 3.71, 9.646], [1.404, 2.57, 7.314], [6.819, 3.393, 8.995], [5.028, 10.358, 6.882], [2.867, 2.865, 5.204], [10.083, 4.404, 7.538], [9.795, 4.608, 5.926], [2.537, 8.238, 8.286], [8.235, 2.906, 9.621], [1.362, 2.436, 5.693], [8.581, 7.943, 11.084], [4.595, 0.722, 10.903], [9.0, 10.304, 5.359], [6.552, 7.427, 9.35], [5.268, 10.115, 8.461], [1.043, 3.939, 8.114], [8.203, 4.44, 5.575], [8.595, 9.106, 8.778], [5.441, 6.554, 11.53], [2.339, 1.84, 18.187], [0.469, 8.708, 10.145], [4.459, 1.349, 6.579], [1.325, 0.437, 14.546], [0.972, 0.906, 5.302], [4.301, 8.726, 10.709], [0.024, 10.211, 5.88], [1.635, 4.65, 11.91], [4.045, 9.175, 6.349], [4.429, 2.327, 10.866], [6.815, 3.069, 7.358], [0.403, 8.743, 5.359], [2.076, 5.134, 7.719], [9.358, 0.05, 8.57], [3.682, 5.298, 7.941], [0.218, 3.483, 5.166], [10.279, 6.094, 5.476], [7.656, 1.917, 5.239], [4.288, 7.671, 11.961], [8.664, 8.407, 15.397], [6.749, 4.94, 9.512], [2.842, 2.608, 10.683], [0.621, 7.326, 6.099], [2.854, 6.954, 11.992], [7.932, 2.152, 12.045], [5.182, 9.955, 10.102], [6.725, 9.729, 10.553], [2.228, 7.192, 5.889], [10.107, 8.279, 11.515], [4.264, 2.882, 6.05], [7.805, 0.562, 6.104], [8.265, 0.832, 7.649], [9.006, 1.878, 15.59], [5.473, 2.743, 9.678], [4.27, 5.59, 9.439], [6.435, 10.212, 6.1], [4.238, 3.925, 7.307], [1.556, 6.193, 11.466], [4.31, 6.599, 7.187], [1.425, 6.396, 9.861], [3.308, 7.849, 6.898], [1.379, 3.236, 11.125], [1.14, 7.733, 8.983], [9.511, 0.752, 10.012], [7.058, 3.302, 5.787], [7.618, 8.526, 9.916], [1.447, 8.38, 15.059], [5.545, 3.432, 5.17], [0.199, 7.421, 7.684], [10.427, 2.567, 11.512], [9.977, 7.122, 20.206], [4.193, 3.729, 16.348], [4.416, 3.616, 22.308], [0.534, 3.619, 23.783], [6.088, 8.817, 19.784], [3.492, 7.141, 18.437], [5.832, 5.371, 21.826], [3.302, 5.366, 22.02], [2.976, 0.115, 23.831], [10.095, 2.183, 14.336], [7.08, 1.865, 23.409], [0.994, 5.341, 19.744], [8.553, 5.367, 22.021], [7.081, 8.865, 23.409], [0.251, 6.907, 12.111], [2.03, 3.588, 19.943], [5.035, 1.88, 14.586], [8.225, 7.115, 23.833], [5.785, 3.619, 23.781], [5.829, 1.869, 21.823], [3.466, 3.567, 18.329], [1.831, 8.864, 23.41], [3.932, 10.392, 16.279], [10.141, 5.477, 18.205], [1.831, 5.365, 23.411], [4.418, 7.117, 22.31], [9.969, 0.049, 20.156], [2.44, 5.336, 18.202], [1.831, 1.866, 23.409], [0.535, 0.119, 23.782], [7.316, 10.456, 19.772], [9.668, 3.616, 22.309], [9.667, 7.118, 22.309], [0.534, 7.121, 23.785], [0.58, 1.87, 21.825], [3.829, 5.252, 14.315], [7.262, 3.434, 19.624], [8.837, 7.057, 18.569], [6.164, 5.32, 19.636], [3.303, 8.865, 22.021], [4.752, 3.596, 19.969], [5.761, 0.963, 16.218], [8.226, 0.115, 23.831], [10.009, 3.709, 20.154], [8.88, 0.11, 18.357], [7.628, 5.428, 18.141], [2.976, 7.113, 23.833], [3.302, 1.868, 22.02], [7.286, 7.173, 19.892], [8.552, 8.867, 22.021], [3.419, 0.041, 18.43], [2.977, 3.615, 23.834], [2.014, 7.139, 19.937], [9.666, 0.117, 22.308], [4.801, 8.87, 18.32], [6.154, 1.717, 19.598], [1.996, 0.078, 19.949], [4.416, 0.117, 22.308], [5.784, 0.12, 23.782], [0.582, 5.371, 21.826], [8.553, 1.867, 22.019], [5.784, 7.12, 23.784], [0.887, 8.861, 19.712], [0.581, 8.87, 21.825], [9.902, 1.848, 18.419], [2.27, 8.85, 18.082], [7.081, 5.365, 23.41], [5.831, 8.869, 21.826], [4.731, 7.036, 20.152], [7.258, 1.292, 17.69], [8.227, 3.615, 23.833], [0.917, 1.863, 19.748], [6.443, 9.623, 15.649], [10.371, 9.428, 14.714], [3.856, 7.195, 16.307], [4.367, 8.381, 13.439], [1.843, 2.76, 15.442], [4.714, 0.164, 20.149], [5.157, 5.51, 15.796], [4.85, 3.011, 12.312], [6.61, 2.779, 13.451], [7.519, 1.632, 14.95], [4.856, 1.671, 18.012], [4.989, 5.534, 18.024], [1.909, 2.421, 13.102], [3.392, 8.726, 15.179], [6.587, 7.105, 15.823], [6.39, 4.381, 14.524], [7.287, 8.417, 16.072], [9.489, 0.417, 16.181], [10.109, 9.326, 12.76], [8.9, 3.771, 18.351], [9.965, 8.818, 18.219], [8.975, 3.232, 16.427], [3.552, 3.356, 14.329], [1.136, 1.94, 14.356], [7.543, 8.604, 17.628]]}, "structure_after_r2SCAN": {"cell_angstrom": [10.5, 10.5, 29.0], "elements": "O Si Si O O Si Si O O Si O O Si O O O O O Si O O O O O O O O O Si O O Si O O O Si Si O O O Si O O O Si O O Si O O Si Si Si O Si O O O O Si O O Si Si Si O Si Si O O O O O O Hf O Hf Hf O O O O Hf Hf O Hf O O O O O O Hf Hf O O Hf Hf O O Hf O O Hf Hf O O O O Hf Hf O O Hf O O Hf O O O O O Hf O O Hf O Hf O Hf O O O O Hf O O O Hf O O O O Hf O Zr O O O O Zr O Zr O O O O Zr O O P O O Zr O O Zr P O", "tags": "0111010000010110100011110101010100000000111101111010001110010101110110011122112221212211122212112211221222211112112111221212121112222212112211211111111111111111111111111", "positions_angstrom": [[0.079, 10.281, 7.518], [9.246, 2.093, 10.712], [5.821, 6.062, 9.888], [0.962, 3.71, 9.647], [1.404, 2.57, 7.314], [6.964, 3.337, 8.974], [5.028, 10.358, 6.882], [2.867, 2.865, 5.204], [10.083, 4.404, 7.538], [9.795, 4.608, 5.926], [2.537, 8.238, 8.286], [8.427, 2.921, 9.562], [1.362, 2.436, 5.693], [8.609, 7.817, 11.027], [4.56, 0.623, 10.852], [9.0, 10.304, 5.359], [6.598, 7.366, 9.269], [5.268, 10.115, 8.461], [1.043, 3.939, 8.114], [8.203, 4.44, 5.575], [8.596, 9.118, 8.792], [5.556, 6.446, 11.462], [3.043, 1.344, 17.883], [0.482, 8.64, 10.104], [4.459, 1.349, 6.579], [1.8, 0.026, 14.183], [0.972, 0.906, 5.302], [4.336, 8.605, 10.642], [0.024, 10.211, 5.88], [1.759, 4.588, 11.912], [4.045, 9.175, 6.349], [4.566, 2.231, 10.78], [6.815, 3.069, 7.358], [0.403, 8.743, 5.359], [2.076, 5.134, 7.719], [9.358, 0.05, 8.57], [3.682, 5.298, 7.941], [0.218, 3.483, 5.166], [10.279, 6.094, 5.476], [7.656, 1.917, 5.239], [4.41, 7.546, 11.886], [9.23, 7.844, 15.194], [6.83, 4.873, 9.486], [3.049, 2.709, 10.513], [0.621, 7.326, 6.099], [2.952, 6.884, 12.027], [8.153, 1.919, 11.877], [5.191, 9.867, 10.074], [6.726, 9.63, 10.564], [2.228, 7.192, 5.889], [10.136, 8.168, 11.436], [4.264, 2.882, 6.05], [7.805, 0.562, 6.104], [8.265, 0.832, 7.649], [9.444, 1.424, 15.276], [5.691, 2.585, 9.668], [4.328, 5.546, 9.418], [6.435, 10.212, 6.1], [4.238, 3.925, 7.307], [1.657, 6.132, 11.467], [4.31, 6.599, 7.187], [1.52, 6.37, 9.867], [3.308, 7.849, 6.898], [1.567, 3.195, 11.079], [1.169, 7.683, 8.966], [9.706, 0.73, 9.956], [7.058, 3.302, 5.787], [7.637, 8.458, 9.892], [1.834, 7.957, 14.89], [5.545, 3.432, 5.17], [0.199, 7.421, 7.684], [10.617, 2.517, 11.474], [10.769, 6.615, 19.844], [4.673, 3.306, 16.078], [5.262, 3.099, 21.969], [1.38, 3.102, 23.443], [6.884, 8.316, 19.424], [4.236, 6.653, 18.162], [6.677, 4.854, 21.486], [4.147, 4.849, 21.681], [3.821, -0.402, 23.491], [10.479, 1.686, 14.004], [7.925, 1.348, 23.069], [1.753, 4.859, 19.403], [9.399, 4.85, 21.681], [7.926, 8.348, 23.069], [0.329, 6.841, 12.098], [2.791, 3.089, 19.643], [5.44, 1.481, 14.395], [9.071, 6.598, 23.493], [6.63, 3.102, 23.441], [6.674, 1.352, 21.484], [4.196, 3.068, 18.084], [2.676, 8.347, 23.071], [4.527, 9.972, 16.065], [10.896, 4.979, 17.86], [2.676, 4.848, 23.072], [5.263, 6.599, 21.97], [10.755, -0.445, 19.811], [3.178, 4.857, 17.927], [2.676, 1.348, 23.069], [1.38, -0.398, 23.442], [8.1, 9.973, 19.506], [10.513, 3.099, 21.969], [10.512, 6.601, 21.969], [1.379, 6.604, 23.445], [1.425, 1.353, 21.486], [4.268, 4.836, 14.09], [8.041, 2.937, 19.282], [9.594, 6.564, 18.22], [6.94, 4.834, 19.301], [4.148, 8.348, 21.681], [5.547, 3.104, 19.688], [6.334, 0.502, 15.924], [9.071, -0.402, 23.492], [10.8, 3.193, 19.815], [9.573, -0.378, 18.045], [8.378, 4.952, 17.822], [3.821, 6.596, 23.494], [4.148, 1.351, 21.68], [8.092, 6.674, 19.585], [9.398, 8.35, 21.681], [4.154, -0.431, 18.174], [3.822, 3.098, 23.495], [2.786, 6.676, 19.628], [10.512, -0.4, 21.968], [5.514, 8.382, 18.024], [6.916, 1.233, 19.274], [2.756, -0.426, 19.66], [5.261, -0.4, 21.968], [6.629, -0.397, 23.442], [1.427, 4.854, 21.487], [9.398, 1.35, 21.679], [6.629, 6.602, 23.444], [1.628, 8.378, 19.356], [1.426, 8.352, 21.485], [10.611, 1.352, 18.067], [2.985, 8.386, 17.731], [7.926, 4.848, 23.071], [6.676, 8.352, 21.486], [5.549, 6.532, 19.824], [7.897, 0.74, 17.395], [9.072, 3.098, 23.494], [1.645, 1.367, 19.401], [7.077, 9.176, 15.405], [10.794, 9.03, 14.475], [4.392, 6.727, 16.063], [4.667, 8.208, 13.351], [2.167, 2.308, 15.195], [5.514, -0.329, 19.818], [5.658, 5.089, 15.52], [5.066, 2.805, 12.242], [6.903, 2.451, 13.273], [7.943, 1.232, 14.68], [5.543, 1.264, 17.729], [5.706, 5.025, 17.725], [2.225, 2.143, 12.821], [3.753, 8.329, 15.11], [7.097, 6.661, 15.637], [6.939, 4.057, 14.32], [7.849, 7.939, 15.851], [9.962, -0.035, 15.862], [10.185, 9.261, 12.626], [9.65, 3.298, 18.024], [10.67, 8.348, 17.864], [9.496, 2.76, 16.127], [3.901, 2.966, 14.154], [1.523, 1.52, 14.05], [8.174, 8.136, 17.402]]}, "run_times": ["melt and quench of 2 cells with the learned potential PET-MAD, 64 runs (169 atoms): 2,249 to 5,240 s each on 4 vCPUs (AMD EPYC, Intel Xeon).", "r²SCAN relaxation, 126 runs (169 atoms): 118 to 813 s each on 16 vCPUs (AMD EPYC, Intel Xeon).", "HSE06 single point, 3 runs (169 atoms): 500 to 731 s each on 16 vCPUs (AMD EPYC)."]}